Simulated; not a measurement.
{"film": "amorphous In–Ga–Zn oxide (In:Ga:Zn = 1:2:1)", "defect": "one added H", "method": "Plane-wave PAW DFT in VASP 6.6.1, with the potentials In_d, Ga_d_GW, Zn, O and H, at 450 eV, in a periodic amorphous cell of about 72 metal atoms, made self-consistent at the one k-point (¼, ¼, ¼). Each run begins with a rough one in PBEsol, which in a charged cell gives a BRMIX warning, as it starts from neutral atoms. Every run is a single point at a structure that r²SCAN relaxed in our DFT code, in a cell that a learned potential had quenched. A defect's structure is a minimum from a search about one site. It needn't be the lowest there, nor its charge the stable one. The cell has one defect for about 100 O, and a uniform background cancels any charge. Its O are matched to the perfect film's by the least movement, which also names any vacant site, and a distance from the defect is from the nearest of that site and its H. r²SCAN and LAK are meta-GGAs, and HSE06 is a screened hybrid. A shift is a core electron's binding energy, as XPS sees it, less its element's mean in the perfect cell. An initial-state shift has no hole, and is that of the depth of r²SCAN's 1s level, for the metals too. A shift with the hole comes from the cost in total energy of taking an electron from one atom's O 1s, In 3d, Ga 2p or Zn 2p shell and out of the cell, while the valence electrons relax, without spin, and the atoms and the other core electrons are held. That cost less the 1s level's depth is set against its mean over eight O, or two atoms of that metal, drawn at random from the perfect cell, and the difference is added to the initial-state shift. A defect's cell is aligned with the perfect one on the levels of the half of the atoms that lie furthest from the defect. The atoms described are any hydroxyl's O, the nearest metal to any H on metal and, where electrons are trapped, the nearby metal or pair of metals whose spheres gain most s electrons in r²SCAN. Beside an H, those must also match the metals that hold the electrons in our DFT code. If that leaves no O or no metal, the most changed one is added, which is that within 4 Å whose 1s level the defect moves most, up or down. In, Ga and Zn count as bonded to O within 2.65, 2.35 and 2.5 Å, and to H within 2.45, 2.2 and 2.25, and H to O within 1.3.", "film's_making": "The film is modelled by 8 cubic, periodic and stoichiometric cells of 171 atoms, with no surface and no hydrogen of their own. A learned potential cooled each from a melt, at 10 K/ps from 1,900 to 700 K, at no pressure. r²SCAN relaxed the cells to zero pressure, though a cube keeps a shear stress of about 1 GPa, and aged them: it put a vacancy (neutral, and +2) or a proton at each O, or a hydride beside each metal atom, relaxed, undid that and relaxed again, and kept any form that was over 0.04 eV lower with no O–O or metal–metal bond. A wider search can still find lower ones. A sputtered or ALD film isn't made so, and its structure may differ.", "known_errors": "An initial-state shift can have the wrong sign beside a defect: in our first 450 or so defects, r²SCAN's hole added 0.4 to 1.0 eV at a hydroxyl, and took 0.3 to 1.0 eV from a metal with trapped electrons, 0.2 ± 0.1 from a hydride's metal and 0.1 ± 0.2 from an O beside a vacancy. Beside a charged defect that was alone, with no free carriers, the shifts would be roughly 0.2 eV higher for each positive charge and lower for each negative one, which can be 100% of them, and that isn't added. The few drawn atoms leave the zero of the shifts with a hole unsure by about 0.04 eV, or 8% of a shift of 0.5 eV. In five defects' cells, a cutoff of 600 eV or four k-points moved r²SCAN's shifts by at most 0.01 eV, or 2% of their mean size. Between gases, such shifts were within about 5% of those of PySCF with all electrons, though each metal had only two or three gases. No larger cell was tried, and no second code has repeated a film.", "lab_check": "Against hydroxyls' measured O 1s shifts in eight crystalline hydroxides and oxyhydroxides, r²SCAN's were 14% (0.16 eV) off on average, mostly too small, which passes our bar of 25%. LAK's and HSE06's were 12% off. In amorphous InGaZnO₄, ZnGa₂O₄ and ZnAl₂O₄, seven separations of O 1s from a metal's line, less the same in that metal's own oxide, were 92% (0.23 eV) off in r²SCAN, which misses that bar, though the sources themselves scatter by 0.1 to 0.3 eV. The shifts of metal–metal bonds in GaSe and InSe had the right sign and were 33% too small, but are too few for a test. No shift at a vacancy or a hydride was checked.", "series": "XPS shifts: added H atoms in amorphous In–Ga–Zn oxide (In:Ga:Zn = 1:2:1)", "cell": {"name": "cell 7, site 73", "atoms_with_no_defect": "In18 Ga36 Zn18 O99", "side_Å": 12.81, "film's_density_g/cm³": 5.66}, "charge": "−1", "hydrogen_is": "a hydroxyl", "atoms_within_4_Å_of_the_defect_or_described_below,_by_their_numbers_in_this_cell,_xyz_in_Å": "H 171: 0.00 0.00 0.00; O 154: -0.23 -0.10 0.94; O 152: 1.43 0.27 -1.52; Ga 35: 1.30 -0.59 2.07; Ga 29: 0.98 2.03 -1.15; O 102: -0.85 2.02 -1.38; O 153: -0.10 -2.54 -0.84; Ga 23: -1.83 1.21 1.72; In 8: -1.46 -1.99 1.32; In 2: 0.72 -1.47 -2.52; O 140: 2.82 0.09 1.10; O 86: -0.70 2.62 1.47; O 73: -2.91 -0.27 1.32; O 92: 1.80 2.91 0.31; Zn 60: 1.53 -3.12 0.02; O 114: -3.10 0.01 -1.59; O 128: -0.01 -1.72 3.03; O 95: 1.19 0.90 3.18; Zn 59: 1.13 2.64 2.17; O 84: 2.11 -2.35 1.77; In 17: 3.45 -0.33 -1.11; O 139: -0.69 -0.25 -3.71; O 87: 2.72 -2.26 -1.53; O 107: -3.11 2.24 0.48; In 3: -2.11 1.36 -3.03", "about_this_form": ["In r²SCAN this form's highest filled level lies over the conduction edge or within 0.3 eV of it, so in a larger cell the band may take its electrons.", "Its H is bonded as at charge +1, and metals nearby trap the two further electrons. Except in Ga-rich films with no In, such forms nearly always lie over their site's form at +1 in HSE06, even with the Fermi level at the conduction edge.", "The film doesn't go back once this defect is undone, so its changes include a lasting rearrangement."], "atoms": [{"line": "O 1s of atom 154", "is": "a hydroxyl's O", "neighbours_(and_how_many_O_each_metal_has)": "Ga at 1.96 Å (5 O), Ga at 2.22 Å (5 O), In at 2.29 Å (4 O); H at 0.972 Å", "from_the_defect_Å": 0.97, "in_the_perfect_film": "Ga at 1.88 Å (5 O), Ga at 1.93 Å (5 O), In at 2.15 Å (5 O)", "moved_from_there_Å": 0.11, "initial-state_shift_in_r²SCAN_eV": 1.11, "of_which_the_change_from_the_perfect_film_eV": 1.35, "shift_with_the_hole_eV": {"r²SCAN": 1.63, "LAK": 1.78, "HSE06": 1.63}}, {"line": "In 3d of atom 8", "is": "a metal with a share of the trapped electrons", "neighbours": "O at 2.25, 2.26, 2.29 and 2.61 Å; nearest metal Ga at 2.73 Å", "from_the_defect_Å": 2.8, "in_the_perfect_film": "O at 2.15, 2.15, 2.15, 2.20 and 2.22 Å; nearest metal Ga at 2.97 Å", "moved_from_there_Å": 0.3, "s_electrons_gained_in_r²SCAN": 0.3, "initial-state_shift_in_r²SCAN_eV": 0.25, "of_which_the_change_from_the_perfect_film_eV": -0.21, "shift_with_the_hole_eV": {"r²SCAN": -0.36, "LAK": -0.34, "HSE06": -0.43}}], "other_atoms_within_4_Å": {"columns": "the atom (and its neighbours), its distance from the defect in Å, its initial-state shift in r²SCAN, and the change in that from the perfect film, in eV", "rows": ["O 152 (In2Ga) 2.10 0.26 0.12", "Ga 35 (5 O) 2.52 0.08 0.16", "Ga 29 (4 O) 2.54 0.25 0.20", "O 102 (InGa2) 2.59 0.24 0.18", "O 153 (In2Zn2) 2.67 0.22 -0.60", "Ga 23 (5 O) 2.79 0.52 0.34", "In 2 (5 O) 3.00 0.67 -0.02", "O 140 (In2GaZn) 3.03 -0.26 0.14", "O 86 (Ga2Zn) 3.09 -0.27 0.17", "O 73 (InGa3) 3.21 -0.10 -0.25", "O 92 (InGaZn2) 3.43 0.52 0.08", "Zn 60 (4 O) 3.47 0.36 -0.03", "O 114 (InGa2) 3.48 0.24 0.13", "O 128 (In2Ga2) 3.48 -0.32 0.09", "O 95 (Ga3Zn) 3.51 0.14 -0.04", "Zn 59 (5 O, was 4 O) 3.60 0.00 -0.21", "O 84 (InGa2Zn) 3.62 0.28 -0.09", "In 17 (6 O) 3.64 -0.33 0.13", "O 139 (In2GaZn) 3.78 0.58 0.12", "O 87 (In2GaZn) 3.85 0.17 0.06", "O 107 (InGa3) 3.86 0.38 -0.03", "In 3 (6 O) 3.93 0.10 0.21"]}, "initial-state_shifts_in_r²SCAN_of_the_cell's_98_O_other_than_a_hydroxyl's": {"mean_change_from_the_perfect_film_of_the_14_within_4_Å_eV": 0.01, "greatest_eV": {"here": 0.75, "at_the_same_sites_in_the_perfect_film": 0.83}, "number_over_+0.8_eV": {"here": 0, "at_the_same_sites_in_the_perfect_film": 3}}, "rough_addition_to_the_shifts_beside_the_defect_if_it_were_alone,_with_no_background_or_free_carriers,_as_a_point_charge_in_the_film's_calculated_static_permittivity_eV": -0.22, "mean_seconds_for_one_hole_on_16_vCPUs,_with_the_last_two_starting_from_r²SCAN's_orbitals": {"the start in PBEsol": 464, "r²SCAN": 667, "LAK": 650, "HSE06": 2833}, "run_times": ["r²SCAN ground state, with core levels and field gradients, in VASP, 2 runs (171 to 172 atoms): 554 to 662 s each on 16 vCPUs (AMD EPYC, Intel Xeon).", "single points with a core hole in r²SCAN, then LAK, then HSE06, in VASP, 2 runs (172 atoms): 4,079 to 5,154 s each on 16 vCPUs (AMD EPYC, Intel Xeon).", "LAK ground state, with core levels and field gradients, in VASP (172 atoms): 584 s on 16 vCPUs (AMD EPYC).", "HSE06 ground state, with core levels and field gradients, in VASP (172 atoms): 2,415 s on 16 vCPUs (AMD EPYC)."]}